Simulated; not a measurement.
{"formula": "C22H22CuN8O4", "space_group": "P-1", "property": "refractive index and optical absorption", "method": {"name": "r²SCAN+rVV10 by independent particles, moved to HSE06's gap, without excitons, local fields, phonons or spin–orbit coupling", "program": "dft", "known_error": "We have no test on magnets, and in our tests on 54 other crystals with direct gaps over 1.2 eV, it missed the refractive index measured below the gap by 3% on average."}, "notes": ["In a magnet one shift for all transitions is crude, and those within an ion's own shell, which colour many such crystals, are missing. Local fields, which are strong in a molecule or a molecular ion, would lower the index most along its bonds, and can halve the birefringence, though they hardly changed a carbonate's.", "The onsets share the error of HSE06's gap. In our tests on nine magnetic oxides of copper, HSE06's gap was always wider than the measured one, by 1.4 eV on average.", "Coordinates of k are in the reciprocal axes of the conventional cell.", "The remaining notes are on the crystal's structure and ground state.", "Without a U, the gap in r²SCAN+rVV10 of a compound with moments on an open d shell can be several times too narrow.", "r²SCAN+rVV10 can choose the wrong magnetic order, or give one to a crystal that really has none."], "caution": "The crystal's structure or ground state is in some doubt; see the notes after the results.", "structure": {"cell": {"a": 4.876, "b": 10.882, "c": 11.55, "alpha": 113.38, "beta": 102.51, "gamma": 89.67}, "sites": [["Cu", "1a", 0, 0, 0], ["C", "2i", 0.0595, 0.3452, 0.805], ["C", "2i", 0.1109, 0.2706, 0.6829], ["C", "2i", 0.1916, 0.9158, 0.3486], ["C", "2i", 0.192, 0.4737, 0.8769], ["C", "2i", 0.3042, 0.9205, 0.7886], ["C", "2i", 0.2922, 0.3271, 0.6342], ["C", "2i", 0.3765, 0.5297, 0.8303], ["C", "2i", 0.3605, 0.8176, 0.6657], ["C", "2i", 0.4075, 0.1395, 0.936], ["C", "2i", 0.425, 0.4546, 0.7072], ["C", "2i", 0.4851, 0.3372, 0.0921], ["O", "2i", -0.0027, 0.1443, 0.6055], ["O", "2i", 0.4289, 0.7418, 0.0168], ["N", "2i", 0.1261, 0.8907, 0.8457], ["N", "2i", 0.2323, 0.1504, 0.0123], ["N", "2i", 0.2829, 0.2769, 0.1121], ["N", "2i", 0.449, 0.0411, 0.831], ["H", "2i", 0.0813, 0.6965, 0.1564], ["H", "2i", 0.0887, 0.9205, 0.257], ["H", "2i", 0.041, 0.7938, 0.8017], ["H", "2i", 0.1562, 0.5323, 0.9719], ["H", "2i", 0.2524, 1.0167, 0.4235], ["H", "2i", 0.2669, 0.7176, 0.6428], ["H", "2i", 0.3771, 0.86, 0.3355], ["H", "2i", 0.2742, 0.8472, 0.5859], ["H", "2i", 0.3276, 0.2678, 0.539], ["H", "2i", 0.4119, 0.1845, 0.3241], ["H", "2i", 0.4312, 0.5028, 0.3295]], "relaxed_in": "r²SCAN+rVV10", "starting_structure": "a measured one from the Crystallography Open Database"}, "values": {"refractive_index_at_long_wavelengths": 1.75, "electronic_permittivity": 3.07, "refractive_index_at_589_nm": 1.8, "refractive_index_at_589_nm_by_polarisation": {"at 51° from a": 1.47, "at 33° from c": 1.81, "at 38° from b": 2.07}, "birefringence_at_long_wavelengths": 0.522, "birefringence_at_589_nm": 0.597, "abbe_number": 21, "onset_of_direct_absorption_at_1_per_μm_eV": 4.15, "onset_above_band_gap_eV": 0.55, "onset_of_direct_absorption_at_10_per_μm_eV": 4.45, "direct_absorption_at_589_nm_per_μm": 0, "efficiency_of_an_ideal_solar_cell_0.5_μm_thick_by_direct_absorption_percent": 0.1}, "ground_state": {"method": "r²SCAN+rVV10", "program": "dft", "energy_above_hull_meV_per_atom": 243, "magnetic_order": "ferromagnetic", "kind_of_order_is_decided_in_this_method": false}, "notes_on_the_results": {"notes": ["Every transition is moved up by 1.57 eV, which makes the least direct gap 3.71 eV, as in HSE06. The band gap in HSE06 is 3.60 eV, and without phonons nothing is absorbed between the two.", "The transition across r²SCAN+rVV10's least direct gap, at the zone-boundary point k = (0.5, 0.5, −0.5), is forbidden or nearly so: its Kane energy 2|p|²/m is under 0.01 eV. The first transition at that point whose mean Kane energy is 1 eV or more lies 0.81 eV higher.", "Direct absorption that is under 1 per μm, but can still matter in a thick piece, begins at the least direct gap of 3.71 eV.", "Some polarisation reaches 1 per μm at 3.94 eV, and at 5.30 eV all of them do, a spread of 1.36 eV. The first polarisation lies at 34° from a and the last at 47° from a, 77° apart. In between, the strongest absorption falls back to 0.90 per μm, at 4.06 eV.", "Up to 11 eV, the mean ε₂, smoothed by 0.1 eV, has 5 peaks, of which the lowest in energy and the most prominent are 4.9 at 4.9 eV, 1.8 at 5.6 eV, 3.0 at 6.6 eV and 1.6 at 8.6 eV.", "The remaining notes are on the crystal's structure and ground state.", "Its volume ends 6% smaller than in the measured structure from which it began. The calculation leaves out thermal and zero-point expansion.", "The magnetic order is undecided, since the lowest states are too close to rank with confidence."]}, "run_times": {"this_property": ["HSE06 single point with band energies (57 atoms, 20 k-points, bands at 7 k-points, spin-polarised): 54 s on 32 vCPUs (AMD EPYC).", "r²SCAN+rVV10 single point with independent-particle optics (57 atoms, 96 k-points, 232 bands, k·p interpolation between the k-points, spin-polarised): 6.4 min on 16 vCPUs (Intel Xeon).", "r²SCAN+rVV10 single point with independent-particle optics (57 atoms, 96 k-points, 1 k-point for the optics, 74 empty bands, spin-polarised): 3.2 min on 16 vCPUs (Intel Xeon).", "Together these used 3.1 vCPU-hours."]}}